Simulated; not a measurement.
{"formula": "Hf4C2Bi", "space_group": "R-3m", "property": "plasma frequency and Fermi velocity", "method": {"name": "r²SCAN", "program": "The DFT code and BoltzTraP2 26.3.1", "known_error": "In our tests on 28 metals, its plasma frequencies missed the measured ones by 13% in the median and were mostly too high, most of all in the magnets Fe and FeSn, at 1.7 and 2.6 times the measured."}, "notes": ["BoltzTraP2 interpolated the bands from 198 irreducible k-points. The sums over the Fermi surface are at 300 K, without spin–orbit coupling. The plasma frequency is Drude's, unscreened. All electrons are taken to have one mean free path λ, which isn't calculated. Correlations that make electrons heavier are left out."], "structure": {"cell": {"a": 3.37, "c": 37.287}, "sites": [["Hf", "6c", 0, 0, 0.1309], ["Hf", "6c", 0, 0, 0.2674], ["C", "6c", 0, 0, 0.4292], ["Bi", "3a", 0, 0, 0]], "relaxed_in": "r²SCAN", "starting_structure": "a calculated one from the Alexandria database"}, "values": {"plasma_frequency_eV": 4.06, "rms_fermi_velocity_1e5_m_per_s": 4.72, "resistivity_times_mean_free_path_1e-16_ohm_m2": 15.6, "lowest_plasma_frequency_eV": 2.6, "highest_plasma_frequency_eV": 4.62, "resistivity_times_mean_free_path_along_best_axis_1e-16_ohm_m2": 12.8, "resistivity_times_mean_free_path_along_worst_axis_1e-16_ohm_m2": 27.5}, "ground_state": {"method": "r²SCAN", "program": "dft", "energy_above_hull_meV_per_atom": 62, "magnetic_order": "none"}, "notes_on_the_results": {"notes": ["The plasma frequency is 4.62 eV in the ab plane and 2.60 along c, with a root mean square of 4.06. On their own k-mesh, these sums have 0.50 states per eV and atom at the Fermi level.", "The resistivity times λ is 12.8 × 10⁻¹⁶ Ω m² in the ab plane and 27.5 along c, with a harmonic mean of 15.6."]}, "run_times": {"this_property": ["r²SCAN single point with band energies, 2 runs (7 atoms, 432 k-points): 18 s (bands at 72 k-points) and 23 s (bands at 198 k-points) on 4 vCPUs (AMD EPYC).", "r²SCAN single point with band energies (7 atoms, 432 k-points, bands at 320 k-points): 12 s on 16 vCPUs (AMD EPYC).", "BoltzTraP2, band interpolation and Boltzmann transport, 2 runs (7 atoms, 6 bands): 6 s (72 irreducible k-points) and 7 s (198 irreducible k-points) on 4 vCPUs (AMD EPYC).", "Together these used 6.8 vCPU-minutes."]}}